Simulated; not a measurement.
{"formula": "Zr6Co7Al16", "space_group": "Fm-3m", "property": "relaxed structure and formation energy", "method": {"name": "r²SCAN", "program": "dft", "known_error": "On magnetic metals in our tests, it missed measured formation enthalpies by 0.08 eV per atom and volumes by 2% on average. Its competing phases and elements may have used one too. Put on one zero, their energies agreed within 0.13 meV per atom in nine of ten, but about one magnetic run in fifty ended in another state."}, "notes": ["A learned potential took the relaxation's first steps, and DFT finished it. No distortion of lower symmetry was looked for, except any that an order of spins or orbitals brings, so the crystal may be unstable against one.", "The hull is built from a list of measured and predicted phases of these elements, in the same method. Most of those were relaxed by a learned potential and then loosely by DFT, which in a few left the potential's cell as it was.", "In our tests the cohesive energies of 22 transition metals missed by 0.4 eV per atom on average, and a compound carries its elements' errors in proportion.", "The states at the Fermi level are averaged over about 0.1 eV.", "A label such as Co1 counts that element's sites, in the structure's order.", "The formation energy is relative to ω-Zr (lower in r²SCAN than its usual form), ferromagnetic fcc Co (lower in r²SCAN than its usual form) and fcc Al.", "Our list of phases has no other structure of this formula, so none was compared.", "r²SCAN puts the magnetic metals Cr, Fe and Co too low in energy beside many of their compounds, so one that has been made can seem unstable, most of all where that element is among its competing phases. In our tests, the formation energies of CoSb, Co₂P, Zr₂Co, HfCo₂, FeGe, FeSi and Cr₃Si lay about 0.1 to 0.2 eV per atom above measured ones, but those of Pt's alloys with Cr or Fe (CrPt₃, FePt, FePt₃ and Fe₃Pt) lay about as far below.", "r²SCAN can give a metal moments that are too large, or that the real one lacks, and can choose the wrong order."], "structure": {"cell": {"a": 12.005}, "sites": [["Zr", "24e", 0.3009, 0, 0], ["Co", "4a", 0, 0, 0], ["Co", "24d", 0, 0.25, 0.25], ["Al", "32f", 0.1184, 0.1184, 0.1184], ["Al", "32f", 0.3332, 0.3332, 0.3332]], "relaxed_in": "r²SCAN", "before_relaxation": {"source": "a calculated one from the Materials Project", "space_group": "Fm-3m", "cell": {"a": 12.041}, "sites": [["Zr", "24e", 0.3048, 0, 0], ["Co", "4a", 0, 0, 0], ["Co", "24d", 0, 0.25, 0.25], ["Al", "32f", 0.1185, 0.1185, 0.1185], ["Al", "32f", 0.3348, 0.3348, 0.3348]]}}, "values": {"formation_energy_eV_per_atom": -0.566, "energy_above_hull_meV_per_atom": 4, "cohesive_energy_eV_per_atom": 4.87, "band_gap_eV": 0.0, "states_at_fermi_level_per_eV_per_atom": 0.46, "unenhanced_sommerfeld_coefficient_mJ_per_K2_per_mol_of_atoms": 1.08, "density_g_per_cm3": 5.34, "volume_Å3_per_atom": 14.91, "magnetic_order": "ferrimagnetic", "kind_of_order_is_decided_in_this_method": true, "net_moment_μB_per_formula_unit": 7.31, "dimensions_of_bonding": 3, "is_polar": false, "nearest_neighbours_Å": {"Co–Al": 2.45, "Zr–Al": 2.86}, "neighbours": {"Zr": "8 Al (4 at 2.86 and 4 at 2.97 Å), 4 Co at 3.06 Å and 4 Zr at 3.38 Å", "Co1": "8 Al at 2.46 Å [cube]", "Co2": "8 Al (4 at 2.45 and 4 at 2.65 Å) and 4 Zr at 3.06 Å [icosahedron]", "Al1": "4 Co (1 at 2.46 and 3 at 2.65 Å), 6 Al (3 at 2.71 and 3 at 2.84 Å) and 3 Zr at 2.97 Å", "Al2": "3 Co at 2.45 Å, 6 Al (3 at 2.71 and 3 at 2.83 Å) and 3 Zr at 2.86 Å [icosahedron]"}, "lowest_mixture_of_other_formulas": [{"formula": "ZrAl2", "space_group": "P6_3/mmc", "share_of_atoms": 0.517, "formation_energy_eV_per_atom": -0.607, "structure_is_from": "the Materials Project"}, {"formula": "CoAl", "space_group": "Pm-3m", "share_of_atoms": 0.345, "formation_energy_eV_per_atom": -0.537, "structure_is_from": "the Materials Project"}, {"formula": "Co2ZrAl", "space_group": "Fm-3m", "share_of_atoms": 0.138, "formation_energy_eV_per_atom": -0.513, "structure_is_from": "the Materials Project"}], "energy_above_that_mixture_meV_per_atom": 4}, "notes_on_the_results": {"notes": ["The relaxed crystal is itself among the listed phases, one from the Materials Project, and the Materials Project or the COD lists a sample in its space group."]}, "run_times": {"relaxation_and_ground_state": ["The learned potential PET-OMat, first guess at the structure, which DFT may not use (29 atoms): 7 s on 4 vCPUs (AMD EPYC).", "r²SCAN single point (29 atoms, 3×3×3 k-mesh, spin-polarised): 38 s on 4 vCPUs (AMD EPYC).", "r²SCAN single point, 10 runs (spin-polarised, light settings): from 21 s (29 atoms, 5×5×5 k-mesh) to 9.2 min (58 atoms, 64 k-points) on 16 vCPUs (AMD EPYC), summing to 21 min.", "r²SCAN relaxation (29 atoms, 5×5×5 k-mesh, spin-polarised, 6 steps): 15 s on 16 vCPUs (AMD EPYC).", "r²SCAN single point (29 atoms, 5×5×5 k-mesh, light settings): 10 s on 4 vCPUs (AMD EPYC).", "r²SCAN single point, 5 runs (spin-polarised): from 8 s (29 atoms, 128 k-points, light settings) to 66 s (58 atoms, 64 k-points, light settings) on 16 vCPUs (AMD EPYC), summing to 1.8 min.", "r²SCAN single point with band energies (29 atoms, 6×6×6 k-mesh, bands at 29 k-points, spin-polarised): 27 s on 16 vCPUs (AMD EPYC).", "Together these used 6.4 vCPU-hours."]}}